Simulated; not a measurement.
{"stack_from_the_bottom_up": "Rh(111) | TiAl(101)", "subject": "The electrical resistance and the adhesion of a clean, sharp join of two conductors, as at the floor of a via in a chip's wiring.", "series": ["Sharp joins with Rh(111) (what changes is the other conductor, and with it the match of the lattices)", "Sharp joins with TiAl(101) (what changes is the other conductor, and with it the match of the lattices)"], "method": {"structure": "Plane-wave PAW r²SCAN in our DFT code, at 0 K, with a smooth cutoff centred on 450 eV and no spin–orbit coupling. The slab has 125 atoms and 82 Å², with vacuum beyond it and a dipole correction. Its crystals share one plane lattice, at which each bulk was relaxed along the normal. Each lead's outer planes keep that bulk's spacing, and the upper ones move as one block. The rest was relaxed with 12 k-points in the plane and 0.2 eV of Gaussian smearing, with spin. The candidate forms were ranked without spin, and only the lowest few were tried with it.", "search": "The learned potentials PET-MAD-XS and PET-MAD proposed forms, in 360 relaxations and short anneals. Those varied each crystal's translation and twin, and the number of each lead's atoms at its face (by whole formula units), which come from or go to its bulk. 2 of 2 independent searches ended within 0.01 J/m² of PET-MAD's lowest. r²SCAN relaxed 4 forms, and the lowest that kept both leads' crystals whole is given. The faces, their terminations and orientation, and the repeat were chosen, and not searched. The interfaces were kept sharp, so mixing and reaction weren't tried.", "resistance": "Landauer transmission at zero bias between two semi-infinite perfect crystals, from plane-wave PAW DFT in our DFT code, in r²SCAN, PBEsol and LAK (the meta-GGA of Lebeda, Aschebrock and Kümmel), all on one structure. The junction's potential comes from a slab of 238 atoms, with about 15 Å or more of each crystal, k-points that span 38 Å or more, a Gaussian smearing of 0.1 eV and no search for lower electronic states. Each crystal's potential comes from a bulk run of its own. The plane waves fade out smoothly around 450 eV in r²SCAN, 360 eV in PBEsol and 570 eV in LAK. The conductance per area, G, is averaged over the electrons' energies at 300 K, with the atoms at rest, and is summed over 74 inequivalent k-points in r²SCAN, on a fixed mesh of 12×12. With G₁ and G₂ the perfect crystals' ballistic conductances, the specific resistance is 1/G − (1/G₁ + 1/G₂)/2, a formula that takes the arriving electrons' directions to be randomised. 1 fΩ m² is 10⁻¹⁵ Ω m².", "adhesion": "The work of adhesion parts two materials. A bare lead is left with a perfect, pure face, for which any atoms come from or go to its bulk. Each half keeps the stack's plane lattice, and was shaken and relaxed by r²SCAN, with no search for reconstructions. The energies are single points with 22 k-points and 0.15 eV of smearing, extrapolated to none, each with a search for lower electronic states, which tries other magnetic orders in r²SCAN only. PBEsol and RPBE use r²SCAN's structures, scaled evenly to their own mean volume of the two leads."}, "checks_and_errors": {"resistance": "This method missed its lab check. On sharp joins of 27 pairs of elemental metals, the main method differed from the resistances measured in cold, mostly sputtered multilayers by a factor of 1.8 on average, with 16 too high, and several off by over threefold. A magnet counted by a quarter of the sum of its two spins' resistances. Without the 4 pairs that mix most in those samples the mean factor was 1.6. Where two pairs' measurements differ by over 75%, it ordered them rightly 83% of the time. Through a layer of h-BN it was many orders of magnitude under the one measurement, whose transferred sheet may not have been in clean contact. We found no usable measurement for a conducting liner, a residue or a compound's join. As a second code, SIESTA with TBtrans repeated 88 of our smaller junctions in PBEsol, on the same structures and by the same formula. Of those, 53 had a liner or residue, and 81 were drawn at random. It gave no result on 2 more. It hadn't finished 2 more. Our DFT code's whole resistance differed from SIESTA's by a median 1.9%, and by at most 17%.", "adhesion": "Works of adhesion missed our lab check, on 12 similar pairs, nearly all with Cu. Clean cells at 0 K differed from the measurements, most of which were made hot, by 99% of their size on average (10 too high).", "our_tests_of_these_stacks": "In 12 stacks, longer leads with refined k-points moved the resistance by under 4%, but by 9% through graphene. In eight, denser k-points moved the work by under 1%. Relaxing 4 Å more of each lead moved the work by up to 3%, and the resistance by up to 4% in six joins and by 5, 9 and 21% through three crystalline films. In 12 joins drawn at random, a search of twice the effort from another seed found a form over 0.01 J/m² lower once, by 0.02 J/m². Another orientation can change both values far more. ", "limits": "A real join is often rough, mixed or contaminated. A small repeat has no widely spaced misfit dislocations, and fixes the crystals' orientation and strain."}, "layers_in_r²SCAN": {"lower Rh": {"crystal": "fcc", "surface_cells": 13, "principal_strains_in_the_plane_percent": [1.0, 0.3], "strain_along_the_normal_percent": -0.3}, "upper TiAl": {"crystal": "L10", "surface_cells": 6, "principal_strains_in_the_plane_percent": [-0.3, -1.0], "strain_along_the_normal_percent": 0.2, "least_angle_between_its_closest_rows_and_those_of_the_crystal_below_deg": 16}, "atoms_added_to_the_lower_and_the_upper_lead's_perfect_face": [0, 0]}, "resistance": {"by_method": {"r²SCAN": {"specific_resistance_fOhm_m2": 1.14, "conductance_per_fOhm_m2": 0.5108, "perfect_crystal's_ballistic_conductance_per_fOhm_m2": {"lower Rh": 2.2, "upper TiAl": 0.841}, "percent_of_channels_reflected": {"lower Rh": 76.7, "upper TiAl": 39.3}, "percent_that_must_reflect_for_want_of_a_channel_at_the_same_wavevector_of_this_cell": {"lower Rh": 62.0, "upper TiAl": 0.0}, "change_in_the_resistance_on_every_other_k_point_percent": -0.8}, "PBEsol": {"specific_resistance_fOhm_m2": 1.08, "conductance_per_fOhm_m2": 0.5315, "perfect_crystal's_ballistic_conductance_per_fOhm_m2": {"lower Rh": 2.18, "upper TiAl": 0.874}, "percent_of_channels_reflected": {"lower Rh": 75.6, "upper TiAl": 39.2}, "percent_that_must_reflect_for_want_of_a_channel_at_the_same_wavevector_of_this_cell": {"lower Rh": 60.0, "upper TiAl": 0.0}, "change_in_the_resistance_on_every_other_k_point_percent": 0.3}, "LAK": {"specific_resistance_fOhm_m2": 1.18, "conductance_per_fOhm_m2": 0.4993, "perfect_crystal's_ballistic_conductance_per_fOhm_m2": {"lower Rh": 2.23, "upper TiAl": 0.833}, "percent_of_channels_reflected": {"lower Rh": 77.6, "upper TiAl": 40.1}, "percent_that_must_reflect_for_want_of_a_channel_at_the_same_wavevector_of_this_cell": {"lower Rh": 62.0, "upper TiAl": 0.0}, "change_in_the_resistance_on_every_other_k_point_percent": -1.1}}, "range_across_methods_as_percent_of_their_mean": 8.7, "what_it_adds_to_a_via_of_10_by_10_nm_in_r²SCAN_ohm": 11.4, "specific_resistance_if_the_join_scattered_every_electron_at_random_from_r²SCAN's_leads_fOhm_m2": 0.822, "spin": "These resistances are without spin. "}, "adhesion": {"lower Rh | upper TiAl": {"work_of_adhesion_J_m2": {"r²SCAN": 4.67, "PBEsol": 5.04, "RPBE": 4.06}, "work_functions_of_the_parted_faces_in_r²SCAN_eV": {"lower half": 5.12, "upper half": 4.35}}}, "with_copper_for_comparison": {"Cu(111) | Rh(111)": {"specific_resistance_fOhm_m2": {"r²SCAN": 0.422, "PBEsol": 0.427, "LAK": 0.418}, "work_of_adhesion_J_m2": {"r²SCAN": 3.27, "PBEsol": 3.48, "RPBE": 2.46}}, "Cu(111) | TiAl(101)": {"specific_resistance_fOhm_m2": {"r²SCAN": 1.11, "PBEsol": 1.1, "LAK": 1.11}, "work_of_adhesion_J_m2": {"r²SCAN": 2.8, "PBEsol": 3.14, "RPBE": 2.27}, "notes": ["These resistances are without spin. "]}}, "bonds_and_charges_in_r²SCAN": {"lower Rh | upper TiAl": {"spacing_of_the_two_first_layers_A": 2.11, "their_ranges_of_heights_A": [0.15, 0.15], "pairs_of_the_two_materials": {"Rh-Al": {"shortest_A": 2.36, "within_3.16_A": {"per_nm2": 20.6, "mean_A": 2.66}}, "Rh-Ti": {"shortest_A": 2.29, "within_3.44_A": {"per_nm2": 29.1, "mean_A": 2.84}}}, "atoms_at_the_interface": {"lower Rh": {"Rh": {"atoms": 13, "mean_bader_charge_e": -0.62, "mean_hirshfeld_moment_muB": -0.02}}, "upper TiAl": {"Ti": {"atoms": 6, "mean_bader_charge_e": 1.05, "mean_hirshfeld_moment_muB": -0.11}, "Al": {"atoms": 6, "mean_bader_charge_e": 0.31, "mean_hirshfeld_moment_muB": -0.01}}}}, "the leads' deeper relaxed planes": {"lower Rh": {"Rh": {"atoms": 26, "mean_bader_charge_e": 0.0, "mean_hirshfeld_moment_muB": -0.08}}, "upper TiAl": {"Ti": {"atoms": 12, "mean_bader_charge_e": 0.76, "mean_hirshfeld_moment_muB": -0.23}, "Al": {"atoms": 12, "mean_bader_charge_e": -0.76, "mean_hirshfeld_moment_muB": -0.01}}}, "net_bader_charge_e_per_nm2": {"lower Rh": -9.9, "upper TiAl": 9.9}}, "notes": ["r²SCAN found moments of up to 1.4 μB in the stack, 0.5 μB in the lower half and 1.4 μB in the upper half, counting the slab's far faces.", "RPBE found moments of up to 0.8 μB in the stack and 1.0 μB in the upper half, counting the slab's far faces.", "PBEsol found moments of up to 0.5 μB in the upper half, counting the slab's far faces."], "structure": {"about": "The relaxed slab. Its first 26 atoms and its next 24 are perfect crystal, which the lower and the upper lead continue.", "cell_A": [[9.7331, 0.0, 0.0], [-4.9193, 8.4591, 0.0], [0.0, 0.0, 34.0]], "atoms_A": [["Rh", 5.228, 4.335, 8.687], ["Rh", 4.463, 6.938, 8.687], ["Rh", 8.618, 1.081, 8.687], ["Rh", -1.88, 3.684, 8.687], ["Rh", -2.645, 6.287, 8.687], ["Rh", 1.509, 0.431, 8.687], ["Rh", 0.744, 3.034, 8.687], ["Rh", -0.021, 5.636, 8.687], ["Rh", -0.786, 8.239, 8.687], ["Rh", 3.369, 2.383, 8.687], ["Rh", 2.604, 4.986, 8.687], ["Rh", 1.839, 7.588, 8.687], ["Rh", 5.993, 1.732, 8.687], ["Rh", 4.102, 5.419, 6.5], ["Rh", 3.337, 8.022, 6.5], ["Rh", 7.492, 2.165, 6.5], ["Rh", 6.727, 4.768, 6.5], ["Rh", -3.771, 7.371, 6.5], ["Rh", 0.383, 1.514, 6.5], ["Rh", -0.382, 4.117, 6.5], ["Rh", -1.147, 6.72, 6.5], ["Rh", 3.007, 0.864, 6.5], ["Rh", 2.243, 3.467, 6.5], ["Rh", 1.478, 6.069, 6.5], ["Rh", 5.632, 0.213, 6.5], ["Rh", 4.867, 2.816, 6.5], ["Ti", 2.372, 7.977, 24.347], ["Ti", 4.832, 3.748, 24.347], ["Ti", -0.052, 6.567, 24.347], ["Ti", 2.408, 2.338, 24.347], ["Ti", -2.477, 5.157, 24.347], ["Ti", -0.017, 0.928, 24.347], ["Al", 7.274, 2.338, 24.347], ["Al", 4.814, 6.567, 24.347], ["Al", 4.85, 0.928, 24.347], ["Al", 2.39, 5.157, 24.347], ["Al", -2.494, 7.977, 24.347], ["Al", -0.034, 3.748, 24.347], ["Ti", 6.49, 0.897, 26.664], ["Ti", 4.03, 5.127, 26.664], ["Ti", -0.854, 7.946, 26.664], ["Ti", 1.606, 3.717, 26.664], ["Ti", -3.279, 6.536, 26.664], ["Ti", -0.819, 2.307, 26.664], ["Al", 6.472, 3.717, 26.664], ["Al", 4.012, 7.946, 26.664], ["Al", 4.048, 2.307, 26.664], ["Al", 1.588, 6.536, 26.664], ["Al", 1.623, 0.897, 26.664], ["Al", -0.836, 5.127, 26.664], ["Rh", 8.529, 1.1, 15.292], ["Rh", -1.863, 3.708, 15.286], ["Rh", -2.658, 6.358, 15.31], ["Rh", 1.489, 0.443, 15.277], ["Rh", 0.75, 2.982, 15.263], ["Rh", 0.018, 5.566, 15.326], ["Rh", -0.796, 8.221, 15.29], ["Rh", 3.413, 2.34, 15.294], ["Rh", 2.637, 4.924, 15.187], ["Rh", 1.754, 7.53, 15.264], ["Rh", 5.975, 1.759, 15.333], ["Rh", 5.261, 4.439, 15.275], ["Rh", 4.409, 7.009, 15.2], ["Rh", 7.464, 2.187, 13.03], ["Rh", 6.741, 4.788, 13.019], ["Rh", -3.8, 7.388, 13.031], ["Rh", 0.351, 1.513, 13.035], ["Rh", -0.403, 4.103, 13.024], ["Rh", -1.151, 6.714, 13.051], ["Rh", 2.994, 0.871, 13.029], ["Rh", 2.236, 3.443, 13.032], ["Rh", 1.456, 6.039, 13.024], ["Rh", 5.611, 0.229, 13.057], ["Rh", 4.88, 2.847, 13.038], ["Rh", 4.096, 5.434, 13.029], ["Rh", 3.291, 8.04, 13.022], ["Rh", 6.356, 3.26, 10.842], ["Rh", 5.591, 5.859, 10.845], ["Rh", 0.007, -0.001, 10.843], ["Rh", -0.761, 2.596, 10.842], ["Rh", -1.511, 5.207, 10.845], ["Rh", -2.281, 7.804, 10.852], ["Rh", 1.87, 1.944, 10.846], ["Rh", 1.111, 4.544, 10.844], ["Rh", 0.341, 7.155, 10.855], ["Rh", 4.496, 1.3, 10.853], ["Rh", 3.734, 3.9, 10.853], ["Rh", 2.963, 6.508, 10.846], ["Rh", 7.106, 0.651, 10.844], ["Ti", 4.713, 3.735, 17.383], ["Ti", 2.437, 8.112, 17.384], ["Ti", 2.264, 2.492, 17.364], ["Ti", -0.105, 6.728, 17.396], ["Ti", 0.036, 0.959, 17.354], ["Ti", -2.517, 5.157, 17.366], ["Al", 4.831, 6.541, 17.475], ["Al", 7.276, 2.395, 17.35], ["Al", 2.298, 5.323, 17.497], ["Al", 4.78, 1.01, 17.373], ["Al", -0.119, 3.884, 17.358], ["Al", -2.502, 7.999, 17.365], ["Ti", 3.986, 5.212, 19.736], ["Ti", 6.426, 1.002, 19.695], ["Ti", 1.539, 3.801, 19.729], ["Ti", -0.905, 8.047, 19.726], ["Ti", -0.866, 2.39, 19.688], ["Ti", -3.304, 6.631, 19.721], ["Al", 3.987, 8.028, 19.717], ["Al", 6.414, 3.795, 19.678], ["Al", 1.547, 6.649, 19.712], ["Al", 3.974, 2.384, 19.711], ["Al", -0.885, 5.226, 19.688], ["Al", 1.581, 0.978, 19.713], ["Ti", 3.183, 6.59, 22.038], ["Ti", 5.637, 2.367, 22.023], ["Ti", 0.756, 5.175, 22.023], ["Ti", 3.211, 0.945, 22.025], ["Ti", -1.665, 3.769, 22.011], ["Ti", -4.125, 7.992, 22.035], ["Al", 8.084, 0.947, 22.026], ["Al", 5.629, 5.175, 22.036], ["Al", 0.741, 8.005, 22.035], ["Al", 3.194, 3.765, 22.041], ["Al", -1.681, 6.586, 22.037], ["Al", 0.77, 2.351, 22.037]]}, "run_times": ["r²SCAN relaxation of a bulk crystal, in our DFT code (1 atoms): 4 s on 8 vCPUs (AMD EPYC).", "r²SCAN relaxation of a bulk crystal, in our DFT code (2 atoms): 12 s on 16 vCPUs (AMD EPYC).", "r²SCAN relaxation of the bulk crystals on their common plane lattice, in our DFT code (1 atoms): 194 s on 16 vCPUs (Intel Xeon).", "search for the stack's forms with the learned potentials PET-MAD-XS and PET-MAD, 2 runs (125 atoms): 557 to 563 s each on 16 vCPUs (AMD EPYC, Intel Xeon).", "r²SCAN relaxation of the stack, in our DFT code, 4 runs (124 to 125 atoms): 229 to 615 s each on 16 vCPUs (AMD EPYC).", "r²SCAN single point of a strained bulk crystal, in our DFT code (1 atoms): 59 s on 16 vCPUs (AMD EPYC).", "r²SCAN single point, in our DFT code (125 atoms): 6,319 s on 32 vCPUs (AMD EPYC).", "r²SCAN relaxation of the stack, in our DFT code (125 atoms): 80 s on one H100.", "r²SCAN single point, in our DFT code (125 atoms): 204 s on one H100.", "r²SCAN relaxation of one of the parted halves, in our DFT code, 4 runs (60 to 65 atoms): 87 to 1,426 s each on 16 vCPUs (Intel Xeon).", "r²SCAN single point, in our DFT code, 4 runs (60 to 65 atoms): 3,224 to 5,338 s each on 16 vCPUs (AMD EPYC, Intel Xeon, Intel Xeon 6975P-C).", "PBEsol relaxation of a bulk crystal, in our DFT code (1 atoms): 9 s on 8 vCPUs (AMD EPYC).", "PBEsol relaxation of a bulk crystal, in our DFT code (2 atoms): 17 s on 16 vCPUs (AMD EPYC).", "PBEsol single point, in our DFT code, 2 runs (60 to 65 atoms): 281 to 411 s each on 16 vCPUs (AMD EPYC, Intel Xeon).", "RPBE relaxation of a bulk crystal, in our DFT code (1 atoms): 6 s on 8 vCPUs (AMD EPYC).", "RPBE relaxation of a bulk crystal, in our DFT code (2 atoms): 25 s on 16 vCPUs (Intel Xeon).", "RPBE single point, in our DFT code, 2 runs (60 to 65 atoms): 263 to 462 s each on 16 vCPUs (Intel Xeon, Intel Xeon 6975P-C).", "PBEsol single point, in our DFT code (125 atoms): 2,849 s on 32 vCPUs (Intel Xeon).", "RPBE single point, in our DFT code (125 atoms): 1,300 s on 32 vCPUs (Intel Xeon).", "r²SCAN transmission in our DFT code, 2 runs (238 atoms): 141 to 851 s each on one H100.", "PBEsol transmission in our DFT code (238 atoms): 122 s on one H100.", "LAK transmission in our DFT code (238 atoms): 170 s on one H100."]}